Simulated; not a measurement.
{"formula": "Ba5Ag2F12", "space_group": "C2/m", "property": "effective masses", "method": {"name": "r²SCAN without spin–orbit coupling or phonons, as the bare bands' conductivity masses, averaged over each edge's carriers at 300 K", "program": "The DFT code and BoltzTraP2 26.3.1", "known_error": "We have no test on bands as narrow as its holes', whose masses depend strongly on the functional, and whose real carriers often hop as small polarons, while in our tests the electrons' masses of 12 semiconductors were 8% off HSE06's."}, "notes": ["A carrier's mass is the harmonic mean over directions.", "The distance to the next band is the least at one k-point, among the states within 0.1 eV of the edge.", "A density-of-states mass gives the effective density of states at 300 K, and can lie under the conductivity mass where a band isn't parabolic.", "Values are capped at 50 mₑ. A heavier mass is only rough, and the interpolation's noise can make it far too light.", "The remaining notes are on the crystal's structure and ground state.", "r²SCAN puts Cu's and Ag's filled d levels too high, so such a compound's gap is typically 1 to 2 eV too narrow, and can close."], "structure": {"cell": {"a": 13.906, "b": 6.626, "c": 8.566, "beta": 106.61}, "sites": [["Ag", "4g", 0, 0.2127, 0], ["Ba", "2c", 0, 0, 0.5], ["Ba", "4i", 0.3029, 0, 0.1599], ["Ba", "4i", 0.3223, 0, 0.6556], ["F", "4i", 0.06, 0, 0.2462], ["F", "4i", 0.492, 0, 0.2121], ["F", "8j", 0.1598, 0.2469, 0.5835], ["F", "8j", 0.1735, 0.2858, 0.0849]], "relaxed_in": "r²SCAN", "starting_structure": "a calculated one from the Alexandria database"}, "values": {"electron_mass_mₑ": 0.74, "electron_masses_by_direction_mₑ": {"along b": 0.7, "at 4° from [10−1]": 0.74, "at 23° from [101]": 0.8}, "electron_density_of_states_mass_mₑ": 0.72, "effective_density_of_conduction_states_at_300_K_per_cm3": 1.5e+19, "conduction_bottom_at": "Γ", "distance_to_the_next_conduction_band_eV": 2.07, "hole_mass_mₑ": 28, "hole_masses_by_direction_mₑ": {"along b": 9.2, "at 2° from [10−1]": "over 50", "at 25° from the normal to the ab plane": "over 50"}, "hole_density_of_states_mass_mₑ": 18, "effective_density_of_valence_states_at_300_K_per_cm3": 2e+21, "valence_top_at": "Γ", "distance_to_the_next_valence_band_eV": 0.03}, "ground_state": {"method": "r²SCAN", "program": "dft", "energy_above_hull_meV_per_atom": 97, "magnetic_order": "none"}, "notes_on_the_results": {"notes": ["Holes, whose edge lies at Γ: 9.23 mₑ along b, 2800 at 2° from [10−1] and 4500 at 25° from the normal to the ab plane, with a harmonic mean of 27.6. Their density-of-states mass, with all bands and valleys, is 18.5 mₑ. At the edge's own wavevector, the next band lies 0.24 eV lower. Among the states within 0.1 eV of the edge, that vertical distance falls to about 0.03 eV."]}, "run_times": {"this_property": ["r²SCAN single point with band energies, 5 runs (19 atoms, 30 k-points): from 10 s (bands at 50 k-points) to 45 s (bands at 320 k-points) on 16 vCPUs (AMD EPYC), summing to 2.0 min.", "r²SCAN single point with band energies (19 atoms, 30 k-points, bands at 1 k-point): 16 s on 4 vCPUs (AMD EPYC).", "BoltzTraP2, band interpolation and Boltzmann transport (19 atoms, 6 bands, 334 irreducible k-points): 8 s on 4 vCPUs (Intel Xeon).", "Together these used 34 vCPU-minutes."]}}